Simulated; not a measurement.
{"formula": "C14H13Cl2NO3", "space_group": "P-1", "property": "spin–orbit splittings at the band edges", "method": {"name": "r²SCAN with spin–orbit coupling", "program": "dft", "known_error": "In our tests on 11 semiconductors with no atom heavier than tellurium, r²SCAN's split-off energies were typically 5% under the measured ones (in Carrier and Wei, arXiv:cond-mat/0403409), while its gaps are usually too narrow, and its spin splittings have had only one test against measurement (Sakano et al., arXiv:1205.3005)."}, "notes": ["The bands, and so the gap, were made self-consistent with spin–orbit coupling, with no atom moved.", "The crystal has an inversion, which with time reversal keeps every level twofold, so no band's spins are split.", "Coordinates of k are in the reciprocal axes of the conventional cell.", "The remaining notes are on the crystal's structure and ground state.", "In a crystal of molecules, the gap in r²SCAN+rVV10 was typically 35 to 45% narrower than by G₀W₀ in our tests."], "structure": {"cell": {"a": 8.327, "b": 8.96, "c": 11.496, "alpha": 63.91, "beta": 74.61, "gamma": 61.65}, "sites": [["C", "2i", 0.0034, 0.141, 0.1061], ["C", "2i", 0.0508, 0.5764, 0.8103], ["C", "2i", 0.1386, 0.8242, 0.7827], ["C", "2i", 0.1343, 0.3109, 0.1516], ["C", "2i", 0.1568, 0.1835, 0.1036], ["C", "2i", 0.2041, 0.6297, 0.7921], ["C", "2i", 0.247, 0.4877, 0.4281], ["C", "2i", 0.2472, 0.3863, 0.3651], ["C", "2i", 0.27, 0.1676, 0.7645], ["C", "2i", 0.2951, 0.6338, 0.3546], ["C", "2i", 0.2936, 0.4282, 0.2322], ["C", "2i", 0.2956, 0.3251, 0.1594], ["C", "2i", 0.347, 0.6763, 0.2231], ["C", "2i", 0.3467, 0.5718, 0.1633], ["H", "2i", 0.0598, 0, 0.1125], ["H", "2i", 0.057, 0.7715, 0.9882], ["H", "2i", 0.0769, 0.9207, 0.6903], ["H", "2i", 0.1627, 0.1969, 0.7098], ["H", "2i", 0.2127, 0.4536, 0.5315], ["H", "2i", 0.255, 0.8471, 0.7853], ["H", "2i", 0.2601, 0.073, 0.8637], ["H", "2i", 0.2926, 0.6066, 0.7072], ["H", "2i", 0.2886, 0.5331, 0.875], ["H", "2i", 0.3895, 0.7868, 0.1689], ["H", "2i", 0.3872, 0.6037, 0.0604], ["H", "2i", 0.404, 0.1088, 0.7175], ["H", "2i", 0.4034, 0.1396, 0.0601], ["O", "2i", 0.2565, 0.3324, 0.7644], ["O", "2i", 0.3164, 0.0908, 0.0564], ["O", "2i", 0.4466, 0.2512, 0.1037], ["N", "2i", 0.0749, 0.4279, 0.8028], ["Cl", "2i", 0.1895, 0.2021, 0.4556], ["Cl", "2i", 0.2937, 0.7657, 0.4295]], "relaxed_in": "r²SCAN+rVV10", "starting_structure": "a measured one from the Crystallography Open Database"}, "values": {"r²SCAN_gap_without_the_coupling_eV": 2.42, "r²SCAN_gap_with_the_coupling_eV": 2.42, "valence_top_at": "near k = (0.17, 0.25, 0)", "conduction_bottom_at": "Γ", "valence_spin_splitting_meV": 0, "valence_spin_splitting_coefficient_α_eV_Å": 0, "conduction_spin_splitting_meV": 0, "conduction_spin_splitting_coefficient_α_eV_Å": 0}, "ground_state": {"method": "r²SCAN+rVV10", "program": "dft", "energy_above_hull_meV_per_atom": 321, "magnetic_order": "none"}, "notes_on_the_results": {"notes": ["Without the coupling, neither edge is a threefold level that lies clear of the other bands, so no split-off energy is given.", "The remaining notes are on the crystal's structure and ground state.", "Its volume ends 7% smaller than in the measured structure from which it began. The calculation leaves out thermal and zero-point expansion."]}, "run_times": {"this_property": ["r²SCAN single point, 2 runs (66 atoms): 10 s (18 k-points) and 20 s (75 k-points) on 16 vCPUs (AMD EPYC).", "r²SCAN single point with band energies, 2 runs (66 atoms, 18 k-points): 10 s (bands at 8 k-points) and 37 s (bands at 96 k-points) on 16 vCPUs (AMD EPYC).", "r²SCAN+SOC single point with band energies (66 atoms, 18 k-points, with a search for the band edges over many further k-points): 29 s on 16 vCPUs (AMD EPYC).", "Together these used 28 vCPU-minutes."]}}